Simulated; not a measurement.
{"formula": "La3Pd4Si2", "space_group": "C2/m", "property": "plasma frequency and Fermi velocity", "method": {"name": "r²SCAN", "program": "The DFT code and BoltzTraP2 26.3.1", "known_error": "In our tests on 28 metals, its plasma frequencies missed the measured ones by 13% in the median and were mostly too high, most of all in the magnets Fe and FeSn, at 1.7 and 2.6 times the measured."}, "notes": ["BoltzTraP2 interpolated the bands from 2023 irreducible k-points. The sums over the Fermi surface are at 300 K, without spin–orbit coupling. The plasma frequency is Drude's, unscreened. All electrons are taken to have one mean free path λ, which isn't calculated. Correlations that make electrons heavier are left out."], "structure": {"cell": {"a": 11.228, "b": 4.308, "c": 8.634, "beta": 103.79}, "sites": [["La", "2a", 0, 0, 0], ["La", "4i", 0.3299, 0, 0.3303], ["Pd", "4i", 0.0578, 0, 0.3783], ["Pd", "4i", 0.2864, 0, 0.9253], ["Si", "4i", 0.3956, 0, 0.7144]], "relaxed_in": "r²SCAN", "starting_structure": "a calculated one from the Alexandria database"}, "values": {"plasma_frequency_eV": 2.91, "rms_fermi_velocity_1e5_m_per_s": 3.39, "resistivity_times_mean_free_path_1e-16_ohm_m2": 23.4, "lowest_plasma_frequency_eV": 1.71, "highest_plasma_frequency_eV": 3.46, "resistivity_times_mean_free_path_along_best_axis_1e-16_ohm_m2": 17.0, "resistivity_times_mean_free_path_along_worst_axis_1e-16_ohm_m2": 46.8}, "ground_state": {"method": "r²SCAN", "program": "dft", "energy_above_hull_meV_per_atom": 39, "magnetic_order": "none"}, "notes_on_the_results": {"notes": ["The plasma frequency is 3.46 eV along b, 3.24 at 20° from [10−1] and 1.71 at 5° from [101], with a root mean square of 2.91. On their own k-mesh, these sums have 0.64 states per eV and atom at the Fermi level.", "The resistivity times λ is 17.0 × 10⁻¹⁶ Ω m² along b, 20.8 at 20° from [10−1] and 46.8 at 5° from [101], with a harmonic mean of 23.4."]}, "run_times": {"this_property": ["r²SCAN single point with band energies, 8 runs (9 atoms, 240 k-points): from 9 s (bands at 121 k-points) to 32 s (bands at 1,011 k-points) on 16 vCPUs, summing to 2.3 min.", "BoltzTraP2, band interpolation and Boltzmann transport, 4 runs (9 atoms, 7 bands): from 3 s (121 irreducible k-points) to 18 s (2,023 irreducible k-points) on 4 vCPUs (Intel Xeon), summing to 28 s.", "Together these used 39 vCPU-minutes."]}}